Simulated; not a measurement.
{"formula": "Cs3Eu2Cl9", "space_group": "P-3m1", "property": "orbital make-up of the electronic states", "method": {"name": "r²SCAN+rVV10, with Löwdin's projections of the states", "program": "our DFT code", "known_error": "In our tests on 61 crystals, our DFT code and VASP agreed within 0.05 eV on a centre and 1 point on a share nine times in ten, but another choice of orbitals often changes a share by 10 to 60% of itself, and typically moves a centre by 0.1 eV, or by 0.3 for an early metal's d and 0.7 for a metal's p."}, "notes": ["Our DFT code projects the states on free atoms' orbitals, made orthogonal by Löwdin's method, and our own script averages over energy, so counts and shares are approximate.", "A shell's centre is the mean energy of the middle 80% of its filled states, over all its element's atoms, and its marks are the means around their 10% and 90% points. Its count includes its share of the bonds, so a formally empty shell has one too.", "Energies are from the valence-band top, and states are counted down to −12 eV, or −17 for Cs 5p, Eu 5d and Cl 3p. A shell may have gaps between its marks, so its centre is a mean and needn't be a level. Weight in a distant band can pull a mark far out, and the centre too.", "The shares of the highest filled and the lowest empty state are means over any states that are degenerate with them. Those within 0.3 eV can differ, since a flatter band nearby can outweigh that state.", "The rest of the states lies in shells that aren't named, such as most elements' outer s, or in no orbital, as between the atoms. Most metals' empty p shells aren't projected on, so their neighbours' counts and shares take in part of that weight.", "The empty d shell of Cs isn't projected on, so the other atoms' shares take in part of that weight.", "The d shell of Eu is wide enough to take in part of the neighbours' states, so its weight in the filled states can be too high.", "These states are calculated without spin–orbit coupling, which would split Cs 5p and Eu 4f.", "The remaining notes are on the crystal's structure and ground state.", "r²SCAN puts Eu's filled 4f levels too high, which narrows the gap of a compound of divalent Eu or closes it, and its volume can be 5% too small. It also binds trivalent Eu too weakly, by about 0.6 eV for each Eu atom beyond its usual error, in our test against measurement.", "Beside the open 4f shell of trivalent Ce, Eu or Yb, the gap in r²SCAN+rVV10 usually opens at the 4f levels, and was 4 to 8 times too narrow in our tests on five oxides.", "r²SCAN+rVV10 can choose the wrong magnetic order, or give one to a crystal that really has none."], "caution": "The crystal's structure or ground state is in some doubt; see the notes after the results.", "structure": {"cell": {"a": 7.538, "c": 9.242}, "sites": [["Cs", "1a", 0, 0, 0], ["Cs", "2d", "1/3", "2/3", 0.3511], ["Eu", "2d", "1/3", "2/3", 0.8164], ["Cl", "3e", 0.5, 0, 0], ["Cl", "6i", 0.1633, 0.8367, 0.6718]], "relaxed_in": "r²SCAN+rVV10", "starting_structure": "a calculated one, made by putting other elements into a structure from the Materials Project or the Crystallography Open Database and relaxing it with the learned potential PET-OMat"}, "values": {"filled_shells": {"Cs 5p": {"electrons_per_atom": 6.0, "centre_eV": -6.19, "lower_mark_eV": -6.3, "upper_mark_eV": -6.1}, "Eu 5d": {"electrons_per_atom": 1.8, "centre_eV": null, "lower_mark_eV": null, "upper_mark_eV": -0.9}, "Eu 4f": {"electrons_per_atom": 6.3, "centre_eV": -1.1, "lower_mark_eV": -1.8, "upper_mark_eV": -0.4}, "Cl 3p": {"electrons_per_atom": 5.5, "centre_eV": -1.29, "lower_mark_eV": -2.6, "upper_mark_eV": -0.4}}, "shares_within_0.3_eV_of_the_valence_band_top_percent": {"Cl 3p": 72, "Eu 4f": 26, "Eu 5d": 1, "the rest": 1}, "shares_within_0.3_eV_of_the_conduction_band_bottom_percent": {"Eu 4f": 79, "Cl 3p": 19, "Eu 5d": 1, "the rest": 1}, "shares_of_the_highest_filled_state_percent": {"Cl 3p": 69, "Eu 4f": 28, "Eu 5d": 1, "the rest": 2}, "shares_of_the_lowest_empty_state_percent": {"Eu 4f": 94, "Cl 3p": 5, "the rest": 1}, "other_spins_edge_below_the_valence_band_top_eV": 0.27, "other_spins_edge_above_the_conduction_band_bottom_eV": 4.04, "top_and_bottom_have_opposite_spins": false}, "ground_state": {"method": "r²SCAN+rVV10", "program": "our DFT code", "energy_above_hull_meV_per_atom": 32, "magnetic_order": "ferromagnetic", "kind_of_order_is_decided_in_this_method": false}, "notes_on_the_results": {"notes": ["Part of Eu 5d lies far down, among the s bands, which pull its lower mark down to −13.8 eV, and can pull its centre too, which comes out at −4.21 eV, so neither is given as a value.", "The highest energy at which Cs 5p holds most of the states is −6.04 eV, and the next band begins 2.75 eV above that.", "The remaining notes are on the crystal's structure and ground state.", "The crystal's relaxation began in space group P321 with 14 atoms in the primitive cell, and ended within 0.03 Å of the higher symmetry of space group P-3m1.", "Another structure of this formula, one built by analogy with a form of Cs₃Y₂Cl₉, in space group R-3c, lies 16 meV per atom below the crystal.", "Its Eu has a moment of about 6 μB, which marks it as trivalent, or nearly so. The real trivalent ion has no moment in its ground state, since its orbital moment, which is left out here, cancels its spin. r²SCAN+rVV10 also puts its one empty majority-spin 4f level at or just above the Fermi level, which closes any real gap or makes it far too narrow.", "The magnetic order is undecided, since the lowest states are too close to rank with confidence."]}, "run_times": {"this_property": ["Our DFT code, r²SCAN+rVV10 single point with density of states (14 atoms, 100 k-points, 486-point k-mesh for the density of states, spin-polarised): 3.2 min on 16 vCPUs (Intel Xeon)."]}}